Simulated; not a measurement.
{"formula": "Ga2O3", "space_group": "C2/m", "property": "point defect", "of": {"defect": "Gd on Ga's site", "site": ["Ga", "4i", 0.3413, 0, 0.1855]}, "method": {"name": "HSE06 supercell at one k-point, with the atoms relaxed from where r²SCAN left them after a search in PBEsol, and corrected for its size, with r²SCAN's changes of energy in a larger supercell of 160 atoms, with the 4f electrons of Gd held in the core, as many as Gd³⁺ has", "program": "VASP 6.6.1, with our DFT code for the band gap and the permittivities, and pydefect 0.10.1 for the correction", "known_error": "This sort of defect wasn't checked systematically, but donors' levels deeper than 0.1 eV were 0.3 eV from measured ones on average, and anion vacancies' 0.5 eV; any level at which the 4f shell of Gd gains or loses an electron is missing, and so is any charge that needs one; those tests had no larger supercell and no relaxation in the hybrid. This method failed a later check on impurities of many sorts, though it would have passed without the cases in Ge. It missed 11 of 52 measured levels, and we allowed at most a fifth. With each missed one put at a band edge, it was off by 17% of the gap on average, and a guess of mid-gap by 24%. That leaves out 54 more, which it hadn't settled or hadn't been run for. Of the 33 in hosts other than Ge it missed 2, and was off by 9%, against that guess's 24%."}, "notes": ["An electron that might trap itself beside it wasn't sought. An element's sites are numbered in the order in which the structure lists them.", "The remaining notes are on the crystal's structure and ground state.", "The gap in r²SCAN is typically 20 to 30% too narrow, by our tests."], "caution": "Some of these results are doubtful; see the notes after them.", "values": {"stable_charges": null, "transition_levels": null}, "structure": {"cell": {"a": 12.255, "b": 3.039, "c": 5.808, "beta": 103.81}, "sites": [["Ga", "4i", 0.0905, 0, 0.2948], ["Ga", "4i", 0.3413, 0, 0.1855], ["O", "4i", 0.1642, 0, 0.6092], ["O", "4i", 0.1733, 0, 0.0635], ["O", "4i", 0.4963, 0, 0.7562]], "relaxed_in": "r²SCAN", "starting_structure": "a measured one from the Crystallography Open Database"}, "ground_state": {"method": "r²SCAN", "program": "our DFT code", "energy_above_hull_meV_per_atom": 0, "magnetic_order": "none"}, "notes_on_the_results": {"notes": ["Charges from +2 to −2 were calculated, in a supercell of 80 atoms whose images lie 9.5 Å apart. There, at one mean-value k-point, away from Γ, VASP relaxed 75 defect structures with PBEsol, and then, with r²SCAN, the best at each charge that the defect held. A relaxation stops, often at its first step in the second functional, once it is predicted to gain under 4 meV more in the first or 8 meV in the second, and that gain is counted. One that runs out of steps may have up to 50 meV left. The size correction (after Kumagai and Oba) uses a static permittivity of 10.0 to 12.4 by axis. Each of two sites of Ga had its own search through the charges. The numbers here are for the site Ga2, on which the defect costs least in r²SCAN, to within 0.1 eV, in mid-gap.", "VASP then relaxed the perfect cell and three of the defect's structures in HSE06, on the same lattice. The perfect cell's atoms moved by up to 0.01 Å, which gained 0.03 eV, and the defect's structures were given the same moves beforehand. The valence-band top is the perfect cell's highest level, moved by r²SCAN's step from its k-point to the true top. The gap of 4.21 eV is HSE06's by our DFT code on r²SCAN's structure, plus the 0.03 eV by which relaxing widened it at the cell's k-point.", "With r²SCAN, VASP also relaxed the states that are stable or nearly so in a larger supercell, of 160 atoms whose images lie 12.2 Å apart, and corrected them likewise. That changed their energies by −0.02 eV at +1 and −0.04 eV at 0. HSE06 wasn't run in that cell, and its energies at those charges are given the same changes.", "Its levels in HSE06 aren't settled, since the study in r²SCAN, with self-interaction taken out, traps a hole on it, and the hybrid binds it less than that study does, and by under 0.6 eV if at all, starting from a structure from that study.", "Counting from the valence-band top, the study from r²SCAN's energies, in HSE06's gap of 4.18 eV on r²SCAN's structure, has (+1/0) at 0.71 eV. That study's energy at a charge of +1 isn't plain r²SCAN's, whose self-interaction tends to spread a carrier. The trapped hole's energy is taken from its orbital, as calculated in the same structure without that carrier. Not all of that study's levels are settled.", "These further numbers aren't settled. By HSE06's own states, at +2, +1 and 0, (+1/0) lies 0.27 eV above the valence-band top.", "This defect has settled charges or levels only in r²SCAN, so no other functional confirms them. The defect wasn't calculated in DD-RSH-CAM.", "Across a series of dopants on Ga's site in this crystal, r²SCAN and HSE06 agree on the trend of the levels that both give as values. Among 8 dopants, 25 pairs of those levels have the same charges and lie at least 5% of the gap apart in some functional, and both put 25 of these pairs in the same order. That leaves out any level that one of them doesn't settle, on which they may agree less. On whether a dopant can turn positive, negative, both or neither anywhere in the gap, they agree for 9 of the 10 whose stable charges both give. DD-RSH-CAM has too few of those levels to be compared."]}, "run_times": {"this_property": ["Our DFT code, r²SCAN single point (10 atoms, 96 k-points): 14 s on 4 vCPUs (Intel Xeon).", "Our DFT code, HSE06 single point with band energies (10 atoms, 72 k-points, bands at 5 k-points): 32 s on 16 vCPUs (Intel Xeon).", "Our DFT code, r²SCAN single point with band energies (10 atoms, 200 k-points, bands at 4 k-points): 5 s on 4 vCPUs (Intel Xeon).", "Our DFT code, r²SCAN DFPT Γ-point phonons, permittivity and Born charges with their ground state (10 atoms, 96 k-points, further k-points of its own for the field's response): 20 s on 16 vCPUs (Intel Xeon).", "pydefect, finite-size charge corrections, 86 runs: 2 to 5 s each on 4 vCPUs, summing to 4.0 min.", "Its runs, timed or not, include those on the perfect crystal, and the semilocal search for the defect's structures."]}}